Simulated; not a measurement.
{"material": "MoS₂ on PdSe₂", "family": "stacked monolayers of transition-metal dichalcogenides", "design": {"first": "PdSe2", "second": "MoS2"}, "what": "The band offsets of one monolayer on another. The barrier for an electron is the second sheet's conduction edge less the first's, and for a hole the first's valence edge less the second's. Where a sheet's two faces are of different elements, the one named last faces the other sheet. A polar sheet's free structure may be given either way up. No sheet's stability was tested. Structures are Cartesian, in Å.", "method": "Each free sheet is relaxed in r²SCAN+rVV10 within its structure type, after a rough relaxation in PBEsol. Its band edges against the vacuum are HSE06's, with r²SCAN's shift by spin–orbit coupling. A slightly strained common cell, relaxed in r²SCAN+rVV10, adds the dipole that joining makes. It stands for a twisted or incommensurate stack, on which the spacing and binding depend. The sheets' mixing of states and screening of each other are left out, as are excitons, and an alloy is one ordered cell. All is in VASP, without spin polarisation.", "check_against_measurements": {"summary": "Five measured barriers for electrons, all between dichalcogenides of Mo, W or Pt, were missed by 0.07 eV on average, and the difference between two that share a sheet by 0.13 eV, against 0.29 for predicting no change. Three are differences of excitons' energies that neglect their binding, so are probably too small (Baranowski 2017, Catanzaro 2023, Zhao 2024), one is converted from a valence offset (Li 2021, with Goryca 2019's gaps), and the only one from tunnelling spectra was missed by 0.26 eV (Zhang 2025). No polar sheet, no sheet of Zr, Hf or Pd, and no gap or binding energy was checked.", "properties": {"barrier for electrons": {"bar": "missed, with only five measured junctions and four independent changes, where it asks for six of each (their error in a change was 0.13 eV, against 0.29 for predicting none)", "least_change_taken_as_resolved": "0.3 eV"}}, "failed": {"barrier for holes": "an error in a change of 1.12 eV, against a bar of 0.35 and 1.07 for predicting no change, mostly through three doubtful measurements among nine"}}, "caution": "Some of these results are doubtful; see the notes after them.", "first": {"name": "PdSe2", "formula": "PdSe2", "structure_type": "pentagons, like PdSe₂", "edges_against_the_facing_vacuum_eV": {"r2SCAN": {"valence": -5.602, "conduction": -3.962}, "HSE06": {"valence": -6.01, "conduction": -3.734}, "HSE06_with_spin_orbit_shift": {"valence": -6.001, "conduction": -3.749}}, "edges_in_this_cell's_zone": ["0.42 Å⁻¹ from Γ", "0.58 Å⁻¹ from Γ"], "gap_eV": 2.252, "least_direct_gap_eV": 2.351, "vacuum_rise_from_far_to_facing_side_eV": 0.0, "before_relaxing": {"symbols": ["Pd", "Pd", "Se", "Se", "Se", "Se"], "cell": [[5.7498, 0.0, 0.0], [0.0, 5.8793, 0.0], [0.0, 0.0, 15.3986]], "positions": [[0.0, 0.0, 7.6993], [2.8749, 2.93965, 7.6993], [2.242422, -0.67612, 7.0], [-2.242422, 0.67612, 8.3986], [0.632478, 2.26353, 7.0], [-0.632478, -2.26353, 8.3986]]}, "relaxed": {"symbols": ["Pd", "Pd", "Se", "Se", "Se", "Se"], "cell": [[5.646176, 0.0, 0.0], [0.0, 5.847984, 0.0], [0.0, 0.0, 15.520992]], "positions": [[0.0, 0.0, 7.760496], [2.823088, 2.923992, 7.760496], [2.21653, 5.15414, 7.0], [3.429645, 0.693845, 8.520992], [0.606557, 2.230148, 7.0], [5.039618, 3.617837, 8.520992]]}}, "second": {"name": "MoS2", "formula": "MoS2", "structure_type": "trigonal prisms, like MoS₂", "edges_against_the_facing_vacuum_eV": {"r2SCAN": {"valence": -6.111, "conduction": -4.344}, "HSE06": {"valence": -6.361, "conduction": -4.207}, "HSE06_with_spin_orbit_shift": {"valence": -6.286, "conduction": -4.212}}, "edges_in_this_cell's_zone": ["K", "K"], "gap_eV": 2.074, "least_direct_gap_eV": 2.074, "vacuum_rise_from_far_to_facing_side_eV": 0.0, "before_relaxing": {"symbols": ["S", "Mo", "S"], "cell": [[3.1571, 0.0, 0.0], [-1.57855, 2.734129, 0.0], [0.0, 0.0, 17.153204]], "positions": [[-0.0, 1.822753, 7.0], [0.0, 0.0, 8.576602], [-0.0, 1.822753, 10.153204]]}, "relaxed": {"symbols": ["S", "Mo", "S"], "cell": [[3.174149, 0.0, 0.0], [-1.587075, 2.748894, 0.0], [0.0, 0.0, 17.111484]], "positions": [[-0.0, 1.832596, 7.0], [-0.0, 0.0, 8.555742], [-0.0, 1.832596, 10.111484]]}}, "alignment": "type II, with electrons in MoS₂ and holes in PdSe₂, 1.84 eV apart", "barriers_from_first_into_second_eV": {"electron": -0.409, "hole": 0.23}, "stack": {"principal_strains": [[0.0109, -0.0149], [0.0157, -0.0106]], "spacing_A": 3.293, "rigid_binding_meV_per_A2": 15.87, "rise_of_second_sheet_by_the_dipole_eV": 0.055, "before_relaxing": {"symbols": ["Pd", "Pd", "Se", "Se", "Se", "Se", "Pd", "Pd", "Se", "Se", "Se", "Se", "Pd", "Pd", "Se", "Se", "Se", "Se", "Pd", "Pd", "Se", "Se", "Se", "Se", "S", "Mo", "S", "S", "Mo", "S", "S", "Mo", "S", "S", "Mo", "S", "S", "Mo", "S", "S", "Mo", "S", "S", "Mo", "S", "S", "Mo", "S", "S", "Mo", "S", "S", "Mo", "S", "S", "Mo", "S", "S", "Mo", "S", "S", "Mo", "S", "S", "Mo", "S", "S", "Mo", "S"], "cell": [[11.368709, 0.0, 0.0], [0.221557, 11.568825, 0.0], [0.0, 0.0, 21.971476]], "positions": [[0.0, 0.0, 7.760496], [2.897566, 2.892206, 7.760496], [2.329153, 5.098111, 7.0], [3.465979, 0.686302, 8.520992], [0.652904, 2.205905, 7.0], [5.142228, 3.578509, 8.520992], [0.110778, 5.784412, 7.760496], [3.008345, 8.676619, 7.760496], [2.439931, 10.882523, 7.0], [3.576758, 6.470715, 8.520992], [0.763682, 7.990317, 7.0], [5.253006, 9.362921, 8.520992], [5.684355, 0.0, 7.760496], [8.581921, 2.892206, 7.760496], [8.013507, 5.098111, 7.0], [9.150334, 0.686302, 8.520992], [6.337259, 2.205905, 7.0], [10.826582, 3.578509, 8.520992], [5.795133, 5.784412, 7.760496], [8.692699, 8.676619, 7.760496], [8.124286, 10.882523, 7.0], [9.261112, 6.470715, 8.520992], [6.448037, 7.990317, 7.0], [10.937361, 9.362921, 8.520992], [9.795462, 7.36838, 14.971476], [11.08327, 8.653805, 13.415734], [9.795462, 7.36838, 11.859992], [8.978467, 4.28336, 14.971476], [10.266274, 5.568785, 13.415734], [8.978467, 4.28336, 11.859992], [8.161471, 1.19834, 14.971476], [9.449279, 2.483765, 13.415734], [8.161471, 1.19834, 11.859992], [7.566032, 9.682145, 14.971476], [8.85384, 10.96757, 13.415734], [7.566032, 9.682145, 11.859992], [6.749036, 6.597125, 14.971476], [8.036844, 7.88255, 13.415734], [6.749036, 6.597125, 11.859992], [5.932041, 3.512105, 14.971476], [7.219848, 4.79753, 13.415734], [5.932041, 3.512105, 11.859992], [5.115045, 0.427085, 14.971476], [6.402852, 1.71251, 13.415734], [5.115045, 0.427085, 11.859992], [4.519606, 8.91089, 14.971476], [5.807413, 10.196315, 13.415734], [4.519606, 8.91089, 11.859992], [3.70261, 5.82587, 14.971476], [4.990418, 7.111295, 13.415734], [3.70261, 5.82587, 11.859992], [2.885614, 2.74085, 14.971476], [4.173422, 4.026275, 13.415734], [2.885614, 2.74085, 11.859992], [2.290175, 11.224655, 14.971476], [3.356426, 0.941255, 13.415734], [2.290175, 11.224655, 11.859992], [1.47318, 8.139635, 14.971476], [2.760987, 9.42506, 13.415734], [1.47318, 8.139635, 11.859992], [0.656184, 5.054615, 14.971476], [1.943991, 6.34004, 13.415734], [0.656184, 5.054615, 11.859992], [11.207897, 1.969595, 14.971476], [1.126996, 3.25502, 13.415734], [11.207897, 1.969595, 11.859992], [10.612458, 10.4534, 14.971476], [0.31, 0.17, 13.415734], [10.612458, 10.4534, 11.859992]]}, "relaxed": {"symbols": ["Pd", "Pd", "Se", "Se", "Se", "Se", "Pd", "Pd", "Se", "Se", "Se", "Se", "Pd", "Pd", "Se", "Se", "Se", "Se", "Pd", "Pd", "Se", "Se", "Se", "Se", "S", "Mo", "S", "S", "Mo", "S", "S", "Mo", "S", "S", "Mo", "S", "S", "Mo", "S", "S", "Mo", "S", "S", "Mo", "S", "S", "Mo", "S", "S", "Mo", "S", "S", "Mo", "S", "S", "Mo", "S", "S", "Mo", "S", "S", "Mo", "S", "S", "Mo", "S", "S", "Mo", "S"], "cell": [[11.368709, 0.0, 0.0], [0.221557, 11.568825, 0.0], [0.0, 0.0, 21.943309]], "positions": [[0.004168, 8.8e-05, 7.787445], [2.89122, 2.895454, 7.783033], [2.324675, 5.109037, 7.0], [3.466046, 0.67382, 8.542445], [0.66297, 2.209399, 7.017546], [5.123464, 3.572887, 8.520666], [11.481443, 5.786974, 7.789072], [3.007416, 8.682445, 7.783753], [2.440422, 10.89629, 7.010431], [3.569527, 6.463257, 8.527191], [0.777213, 7.993797, 7.012031], [5.252155, 9.357521, 8.529402], [5.690487, 0.002637, 7.786142], [8.578524, 2.892811, 7.790456], [8.013186, 5.108171, 7.005662], [9.154073, 0.667233, 8.54012], [6.353118, 2.207997, 7.011758], [10.814659, 3.575519, 8.539582], [5.798265, 5.787795, 7.786738], [8.691856, 8.67683, 7.790922], [8.125864, 10.8921, 7.005846], [9.25166, 6.451984, 8.550042], [6.466047, 7.992813, 7.008178], [10.933134, 9.351445, 8.543143], [9.794581, 7.366207, 14.933222], [11.085615, 8.660452, 13.38277], [9.800152, 7.371491, 11.831382], [8.98056, 4.282469, 14.934625], [10.267534, 5.573661, 13.377818], [8.976308, 4.280024, 11.822608], [8.162611, 1.196463, 14.939701], [9.450015, 2.488992, 13.382141], [8.154171, 1.201561, 11.837136], [7.564677, 9.678855, 14.932937], [8.851688, 10.973796, 13.382857], [7.566094, 9.681102, 11.818821], [6.750637, 6.597479, 14.935788], [8.036756, 7.888431, 13.377373], [6.74686, 6.594328, 11.819701], [5.933658, 3.51097, 14.943309], [7.222564, 4.805299, 13.386029], [5.940074, 3.510539, 11.845842], [5.111969, 0.42261, 14.934662], [6.402784, 1.717799, 13.390775], [5.116992, 0.426171, 11.82504], [4.520101, 8.909844, 14.938369], [5.807922, 10.200708, 13.379783], [4.510413, 8.906847, 11.839788], [3.702703, 5.823184, 14.940816], [4.992568, 7.115152, 13.386906], [3.707259, 5.816176, 11.846686], [2.882552, 2.736232, 14.933653], [4.175632, 4.027515, 13.38915], [2.885346, 2.738978, 11.822188], [2.290706, 11.224, 14.937101], [3.355265, 0.944642, 13.377596], [2.284071, 11.218562, 11.827242], [1.471948, 8.136334, 14.937474], [2.757504, 9.429398, 13.386519], [1.473896, 8.137357, 11.821735], [0.654574, 5.051894, 14.933155], [1.94405, 6.34544, 13.383892], [0.657608, 5.054942, 11.822619], [11.208291, 1.969242, 14.935686], [1.126497, 3.25977, 13.377668], [11.207483, 1.95976, 11.827206], [10.610363, 10.451161, 14.936955], [0.309985, 0.174822, 13.386177], [10.609413, 10.455991, 11.832788]]}}, "notes_on_the_results": {"warnings": ["One barrier is too near zero for this method to settle the type of alignment."]}, "run_times": ["r²SCAN+rVV10 relaxation of a free sheet in VASP, on 6×6 k-points (6 atoms): 1,271 s on 16 vCPUs (Intel Xeon).", "r²SCAN and HSE06 bands of a free sheet in VASP, on 8×8 k-points (6 atoms): 266 s on 16 vCPUs (AMD EPYC).", "r²SCAN bands of a free sheet with spin–orbit coupling in VASP, on 16×16 k-points (6 atoms): 505 s on 16 vCPUs (AMD EPYC).", "r²SCAN+rVV10 relaxation of a free sheet in VASP, on 10×10 k-points (3 atoms): 214 s on 16 vCPUs (AMD EPYC).", "r²SCAN and HSE06 bands of a free sheet in VASP, on 18×18 k-points (3 atoms): 207 s on 16 vCPUs (AMD EPYC).", "r²SCAN bands of a free sheet with spin–orbit coupling in VASP, on 36×36 k-points (3 atoms): 238 s on 16 vCPUs (AMD EPYC).", "r²SCAN+rVV10 search for the stack's spacing in VASP, on 2×2 k-points (69 atoms): 2,475 s on 60 vCPUs (Intel Xeon).", "r²SCAN+rVV10 relaxation of the stack in VASP, on 2×2 k-points (69 atoms): 4,959 s on 60 vCPUs (AMD EPYC).", "r²SCAN+rVV10 energy and dipole of the stack in VASP, on 2×2 k-points (69 atoms): 1,128 s on 60 vCPUs (AMD EPYC).", "r²SCAN+rVV10 energy and dipole of the stack's lower sheet in VASP, on 2×2 k-points (24 atoms): 313 s on 60 vCPUs (AMD EPYC).", "r²SCAN+rVV10 energy and dipole of the stack's upper sheet in VASP, on 2×2 k-points (45 atoms): 887 s on 60 vCPUs (AMD EPYC)."]}